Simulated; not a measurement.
{"material": "amorphous In₆₅Zn₃₅ oxide", "family": "amorphous oxide semiconductors", "design": {"base": "Zn", "second": "In", "second_percent": 65, "third": null, "third_percent": 0, "fourth": null, "fourth_percent": 0}, "nominal_atomic_percent": {"In": 27.96, "O": 56.99, "Zn": 15.05}, "method": "One cell of this glass, which learned potentials quenched from the melt and DFT then relaxed. One cell's values scatter about the glass's. Springs kept the hot anions from pairing. So fast a quench leaves more disorder than a real glass has, and the composition may really crystallise or unmix. VASP then calculated the cells in r²SCAN+rVV10 at one k-point, without spin. A learned potential proposes how the ions follow a strain or a field, and directions in which it slides are pinned. That can leave one cell's modulus a fifth too high. The moduli are Voigt's averages, an upper bound. Neighbours are counted within 1.32 times the cation's usual distance to its three nearest anions, and their means are over the cations. The mean bond length averages each kind of bond's median. The formation energy is from the elements' crystals and molecules, with no correction. The electrons' responses are plain r²SCAN's. The spectrum is of independent electrons on a finer mesh, with the empty bands raised by HSE06's shift. Tauc's line is fitted where α is 30,000 to 200,000 per cm, and no gap is given where it ends well below the cells' lowest transitions. The index is at 633 nm, from ε∞ in a finite field, with that spectrum's dispersion.", "check_against_measurements": {"summary": "Against measurements on dense films and bulk glasses of oxides and oxynitrides, this method's mean error, and its root-mean-square error in a change, were: density 1% low and 5% (45 cases); Young's modulus 18% low and 21% (29 cases); index 1% high and 3% (34 cases); dielectric constant κ 3% low and 37% (76 cases); Tauc gap 13% low and 23% (31 cases, and 1 with no value). Over amorphous materials of all sorts, they were 1% high and 2% for 50 bond lengths, and 1% high and 13% for 53 coordination numbers. No formation energy or thermal conductivity was compared.", "properties": {"density": {"bar": "met", "least_change_taken_as_resolved": "12%"}, "Young's modulus": {"bar": "missed, with an error in a change of 21% (23% among films), against a bar of 11% and 64% for predicting no change", "least_change_taken_as_resolved": "26%"}, "refractive index": {"bar": "missed, with an error in a change of 4.1% among films, against a bar of 3.5% and 19% for predicting no change", "least_change_taken_as_resolved": "7%"}, "dielectric constant κ": {"bar": "missed, with an error in a change of 37% (45% among films), against a bar of 15% and 90% for predicting no change", "least_change_taken_as_resolved": "57%"}, "mean bond length": {"bar": "missed, with an error in a change of 2.7% among films, against a bar of 2% and 22% for predicting no change", "least_change_taken_as_resolved": "4%"}, "mean coordination number": {"bar": "missed, with an error in a change of 13% (15% among films), against a bar of 10% and 69% for predicting no change", "least_change_taken_as_resolved": "17%"}}}, "atoms_in_the_cell": {"In": 28, "O": 57, "Zn": 15}, "density_g_per_cm3": 6.697, "youngs_modulus_gpa": 104.997, "mean_coordination": 5.279, "mean_bond_length_angstrom": 2.118, "formation_energy_ev_per_atom": -1.723, "bulk_modulus_gpa": 116.585, "shear_modulus_gpa": 38.891, "failures": [], "structure_from_the_learned_potential": {"cubic_cell_side_angstrom": 10.836, "positions_angstrom": {"In": [[3.194, 7.336, 5.194], [2.132, 9.286, 9.902], [7.062, 10.104, 10.395], [9.926, 9.981, 7.779], [8.945, 4.933, 5.993], [10.055, 3.445, 8.703], [4.227, 0.205, 4.578], [7.378, 10.141, 5.472], [10.073, 0.436, 0.33], [8.189, 10.375, 2.679], [0.794, 5.586, 3.005], [9.295, 2.625, 3.115], [4.573, 4.165, 6.622], [4.866, 9.981, 7.543], [4.604, 7.427, 10.043], [1.789, 1.406, 8.698], [1.267, 3.184, 0.626], [1.1, 3.596, 5.955], [6.289, 5.034, 3.133], [1.275, 0.421, 3.344], [4.595, 1.746, 9.227], [10.013, 8.225, 0.029], [4.043, 0.705, 1.281], [5.124, 8.718, 2.486], [6.228, 6.93, 5.888], [10.563, 8.416, 5.021], [9.364, 5.155, 0.573], [3.426, 3.116, 3.458]], "O": [[6.184, 0.367, 8.797], [10.197, 6.337, 4.398], [4.019, 5.459, 9.759], [7.36, 3.215, 2.606], [0.482, 4.633, 9.939], [10.248, 0.886, 2.417], [2.135, 5.014, 1.294], [3.05, 0.359, 10.289], [10.706, 6.696, 1.369], [5.135, 7.165, 4.013], [8.616, 8.826, 4.216], [8.172, 1.068, 4.217], [2.001, 4.399, 4.292], [6.491, 8.772, 6.779], [5.4, 9.99, 0.815], [2.815, 2.982, 9.916], [8.476, 0.394, 6.946], [4.376, 6.232, 6.538], [9.148, 9.941, 9.711], [2.437, 1.478, 4.731], [8.767, 6.69, 10.086], [9.507, 8.023, 7.187], [0.049, 10.465, 5.823], [4.842, 1.572, 3.084], [2.269, 1.913, 1.977], [2.797, 7.815, 0.545], [8.256, 8.869, 1.227], [5.711, 3.193, 8.067], [5.282, 2.374, 0.267], [9.998, 3.188, 4.994], [8.011, 0.805, 0.844], [3.541, 0.89, 7.617], [0.648, 9.304, 3.387], [2.662, 3.896, 7.261], [0.33, 2.178, 7.349], [10.457, 3.911, 1.929], [1.395, 7.814, 6.239], [8.244, 3.737, 10.239], [4.551, 4.476, 2.171], [5.337, 7.04, 1.2], [6.221, 10.019, 3.662], [1.088, 10.267, 8.331], [0.62, 9.702, 0.571], [8.405, 3.239, 7.381], [6.584, 8.128, 9.648], [7.524, 5.769, 4.686], [5.848, 0.799, 5.906], [0.772, 7.568, 9.439], [7.393, 5.842, 7.407], [5.279, 3.688, 4.742], [0.117, 1.938, 10.103], [3.608, 9.438, 5.784], [3.333, 10.02, 2.761], [7.859, 5.961, 1.942], [10.688, 5.046, 7.159], [2.4, 7.034, 3.28], [3.726, 8.664, 8.667]], "Zn": [[3.625, 6.223, 1.973], [4.287, 4.094, 0.258], [7.007, 1.676, 7.389], [1.847, 9.856, 6.546], [8.621, 6.996, 3.388], [1.413, 6.349, 0.017], [2.408, 4.683, 8.974], [1.871, 8.634, 2.108], [7.159, 2.578, 0.713], [6.426, 2.077, 4.134], [7.218, 4.331, 8.635], [7.237, 7.243, 0.56], [7.973, 7.451, 8.377], [9.821, 1.414, 5.941], [0.313, 6.902, 7.682]]}}, "structure_relaxed_by_dft": {"cubic_cell_side_angstrom": 10.819, "positions_angstrom": {"In": [[3.182, 7.319, 5.185], [2.129, 9.273, 9.89], [7.05, 10.088, 10.382], [9.914, 9.966, 7.762], [8.948, 4.939, 5.969], [10.033, 3.445, 8.679], [4.21, 0.212, 4.586], [7.367, 10.119, 5.47], [10.06, 0.437, 0.328], [8.188, 10.359, 2.678], [0.79, 5.579, 3.002], [9.277, 2.627, 3.104], [4.571, 4.155, 6.619], [4.868, 9.965, 7.53], [4.597, 7.412, 10.03], [1.777, 1.405, 8.678], [1.263, 3.175, 0.626], [1.115, 3.548, 5.927], [6.286, 5.033, 3.118], [1.257, 0.429, 3.364], [4.581, 1.743, 9.217], [9.997, 8.211, 0.023], [4.032, 0.706, 1.288], [5.119, 8.705, 2.484], [6.22, 6.911, 5.872], [10.551, 8.401, 5.02], [9.358, 5.145, 0.559], [3.428, 3.124, 3.454]], "O": [[6.172, 0.37, 8.796], [10.18, 6.32, 4.395], [4.017, 5.45, 9.727], [7.346, 3.213, 2.598], [0.472, 4.637, 9.928], [10.228, 0.887, 2.413], [2.139, 4.995, 1.297], [3.04, 0.356, 10.282], [10.697, 6.69, 1.366], [5.125, 7.147, 3.997], [8.609, 8.812, 4.213], [8.167, 1.074, 4.226], [2.012, 4.411, 4.289], [6.49, 8.743, 6.777], [5.391, 9.977, 0.819], [2.802, 2.973, 9.897], [8.458, 0.385, 6.944], [4.367, 6.217, 6.523], [9.133, 9.923, 9.693], [2.416, 1.511, 4.745], [8.753, 6.68, 10.061], [9.498, 8.007, 7.161], [0.061, 10.458, 5.805], [4.829, 1.568, 3.092], [2.253, 1.907, 1.986], [2.805, 7.803, 0.546], [8.247, 8.848, 1.228], [5.697, 3.186, 8.07], [5.264, 2.369, 0.275], [9.997, 3.191, 4.975], [8.0, 0.804, 0.843], [3.527, 0.88, 7.597], [0.633, 9.299, 3.383], [2.656, 3.878, 7.244], [0.319, 2.168, 7.337], [10.442, 3.904, 1.923], [1.396, 7.8, 6.236], [8.233, 3.728, 10.214], [4.547, 4.469, 2.172], [5.335, 7.019, 1.199], [6.225, 10.003, 3.651], [1.081, 10.253, 8.327], [0.619, 9.687, 0.573], [8.385, 3.236, 7.349], [6.564, 8.123, 9.628], [7.517, 5.759, 4.669], [5.825, 0.773, 5.92], [0.773, 7.558, 9.429], [7.385, 5.838, 7.386], [5.288, 3.686, 4.739], [0.105, 1.94, 10.081], [3.607, 9.414, 5.773], [3.325, 10.005, 2.771], [7.859, 5.941, 1.928], [10.681, 5.025, 7.15], [2.386, 7.027, 3.275], [3.722, 8.656, 8.658]], "Zn": [[3.62, 6.219, 1.976], [4.266, 4.092, 0.261], [7.002, 1.683, 7.387], [1.858, 9.844, 6.55], [8.61, 6.996, 3.368], [1.425, 6.335, 0.019], [2.396, 4.681, 8.947], [1.857, 8.626, 2.103], [7.139, 2.576, 0.708], [6.423, 2.08, 4.13], [7.201, 4.334, 8.617], [7.223, 7.222, 0.548], [7.949, 7.461, 8.35], [9.787, 1.413, 5.921], [0.32, 6.875, 7.675]]}}, "run_times": ["melt and quench on the learned potential PET-MAD-S 1.6 (with VASP's single points, to correct its pressure), 6 runs (100 atoms): 2,200 to 4,338 s each on 16 vCPUs (AMD EPYC, Intel Xeon).", "r²SCAN+rVV10 relaxation in VASP, 6 runs (100 atoms): 982 to 3,265 s each on 16 vCPUs (AMD EPYC).", "r²SCAN response to a field in VASP, 4 runs (100 atoms): 1,736 to 3,561 s each on 16 vCPUs (AMD EPYC, Intel Xeon).", "r²SCAN+rVV10 force constants in VASP, 4 runs (100 atoms): 1,968 to 4,486 s each on 16 vCPUs (AMD EPYC, Intel Xeon).", "r²SCAN+rVV10 elastic constants in VASP, 6 runs (100 atoms): 2,785 to 10,595 s each on 16 vCPUs (AMD EPYC).", "HSE06 levels in VASP, 4 runs (100 atoms): 275 to 428 s each on 16 vCPUs (AMD EPYC, Intel Xeon).", "r²SCAN optical spectrum in VASP, 4 runs (100 atoms): 1,401 to 2,256 s each on 16 vCPUs (AMD EPYC)."]}